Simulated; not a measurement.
{"formula": "AsSe2", "space_group": "C2", "property": "band gap", "method": {"name": "HSE06, without phonons or spin–orbit coupling, but for the values that name the coupling", "program": "dft", "known_error": "In our tests on 150 semiconductors to which it gave 1 to 4 eV, HSE06 missed the measured gap by 0.3 eV on average, and was up to about 1 eV too narrow in ionic ones."}, "notes": ["HSE06's band edges were sought on its k-mesh, at points where the ground state's bands lie at or near their edges, and where its own levels pointed to a narrower gap. So a place that symmetry doesn't fix is usually taken from those bands, and is only rough.", "Coordinates of k are in the reciprocal axes of the conventional cell."], "values": {"band_gap_eV": 1.77, "gap_type": "indirect", "valence_top_at": "near k = (1, 0.23, 0)", "conduction_bottom_at": "zone-boundary point k = (1, 0, −0.5)", "least_direct_gap_eV": 1.89, "least_direct_gap_at": "near k = (0.9, 0.23, −0.52)", "band_gap_with_spin_orbit_eV": 1.74}, "structure": {"cell": {"a": 15.448, "b": 4.166, "c": 11.925, "beta": 124.08}, "sites": [["As", "4c", 0.1323, 0, 0.4404], ["As", "4c", 0.184, 0.9137, 0.059], ["Se", "4c", 0.0332, 0.2793, 0.9319], ["Se", "4c", 0.0916, 0.3678, 0.5662], ["Se", "4c", 0.1681, 0.7929, 0.8516], ["Se", "4c", 0.2039, 0.3793, 0.3513]], "relaxed_in": "r²SCAN+rVV10", "starting_structure": "a calculated one from the Alexandria database"}, "ground_state": {"method": "r²SCAN+rVV10", "program": "dft", "energy_above_hull_meV_per_atom": 15, "band_gap_eV": 1.28, "magnetic_order": "none"}, "notes_on_the_results": {"notes": ["The gap with spin–orbit coupling is HSE06's, less the 0.03 eV that the coupling takes from the gap in r²SCAN on this structure."]}, "run_times": {"this_property": ["HSE06 single point with band energies (12 atoms, 54 k-points, bands at 6 k-points): 4.3 min on 16 vCPUs (Intel Xeon).", "r²SCAN single point, 2 runs (12 atoms): 16 s (36 k-points) and 33 s (120 k-points) on 4 vCPUs (AMD EPYC).", "r²SCAN single point with band energies (12 atoms, 36 k-points, bands at 84 k-points): 13 s on 16 vCPUs (AMD EPYC).", "r²SCAN single point with band energies, 3 runs (12 atoms, 36 k-points): from 27 s to 47 s (both of those: bands at 15 k-points) on 4 vCPUs, summing to 1.9 min.", "r²SCAN+SOC single point with band energies (12 atoms, 36 k-points, with a search for the band edges): 9.0 min on 16 vCPUs (AMD EPYC).", "Together these used 3.8 vCPU-hours.", "Of these, the runs added for a study of the band edges with spin–orbit coupling used 2.6 vCPU-hours."]}}